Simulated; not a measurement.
{"formula": "V2RuPd6", "space_group": "C2/m", "property": "magnetic ground state among collinear orders", "method": {"name": "r²SCAN", "program": "dft", "known_error": "On metals of V to Ni other than oxides and halides in our tests, it told rightly whether a magnet has a net moment or is an antiferromagnet in 82 of 96, made strong magnets' net moments 14% too large on average, and gave moments to 13 of 22 that have no magnetic order. Its competing phases and elements may have used any of our builds. Put on one zero, their energies agreed within 0.13 meV per atom in nine of ten, but about one magnetic run in fifty ended in another state."}, "notes": ["The moments are spins alone, and a site's is that within a sphere whose radius is about 0.4 of its atom's shortest bond.", "A label such as Pd1 counts that element's sites, in the structure's order.", "The polarisation is averaged over about 0.1 eV.", "Moments that are too large can reverse the polarisation's sign, as they do in iron.", "In our tests r²SCAN made most magnetic metals' net moments too large, a few by over half. A weak moment can be several times too large, and even a large one may not be real."], "caution": "Some of these results are doubtful; see the notes after them.", "structure": {"cell": {"a": 11.823, "b": 3.776, "c": 6.159, "beta": 108.55}, "sites": [["V", "4i", 0.4448, 0, 0.6887], ["Ru", "2a", 0, 0, 0], ["Pd", "4i", 0.1058, 0, 0.6612], ["Pd", "4i", 0.2177, 0, 0.3348], ["Pd", "4i", 0.3363, 0, 1.0009]], "relaxed_in": "r²SCAN", "starting_structure": "a calculated one from the Alexandria database"}, "values": {"magnetic_order": "ferrimagnetic", "kind_of_order_is_decided_in_this_method": true, "net_moment_μB_per_formula_unit": 1.95, "magnetisation_T": 0.17, "site_moments_μB": {"V": 1.53, "Ru": -1.02, "Pd1": -0.06, "Pd2": -0.1, "Pd3": -0.12}, "spin_polarisation_at_fermi_level_percent": 45, "list_of_orders": [{"order": "the ground state's order (spins opposed in all of the Ru–V pairs at 2.62 Å, none of the V–V pairs at 3.01 Å, none at 3.64 Å and none at 4.83 Å)", "energy_meV_per_magnetic_atom": 0}, {"order": "spins opposed in all of the Ru–V pairs at 2.62 Å, none of the V–V pairs at 3.01 Å, none at 3.64 Å and half at 4.83 Å", "energy_meV_per_magnetic_atom": 9.2}, {"order": "spins opposed in none of the V–V pairs at 3.01 Å, all at 3.64 Å and 3/4 at 4.83 Å (0.1 μB on Ru)", "energy_meV_per_magnetic_atom": 12.9}]}, "ground_state": {"method": "r²SCAN", "program": "dft", "energy_above_hull_meV_per_atom": 61}, "notes_on_the_results": {"notes": ["By their coarse meshes of k-points, the list's energies can be several meV off.", "Spins are opposed in all of the Ru–V pairs at 2.62 Å and in none of the V–V pairs at 3.01 Å.", "This is the lowest state found from 14 collinear starts. The list's distances and energies, per V or Ru atom, are from rougher runs with fewer k-points, on the structure relaxed from parallel spins. Some spins of a parallel start turned over by themselves, so there is no relaxed parallel state to compare with. The list leaves out further states, from +23 up.", "The ground state leaves out spin–orbit coupling, which is strong on Ru, and can change or remove the moments, and with them the order and any gap."]}}